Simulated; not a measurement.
{"formula": "MgNiO2", "space_group": "R-3m", "property": "effective masses", "method": {"name": "r²SCAN+U without spin–orbit coupling or phonons, as the bare bands' conductivity masses, averaged over each edge's carriers at 300 K", "program": "The DFT code and BoltzTraP2 26.3.1"}, "notes": ["A carrier's mass is the harmonic mean over directions.", "The distance to the next band is the least at one k-point, among the states within 0.1 eV of the edge.", "The moments are held in their order, which a real crystal may have lost at 300 K. Another order, even of nearly the same energy, can halve or double a heavy mass.", "Values are capped at 50 mₑ. A heavier mass is only rough, and the interpolation's noise can make it far too light.", "These masses can depend strongly on the U, and with the same U two codes differed by a quarter in one of our tests. Real carriers in such a crystal may hop as small polarons, which are left out.", "The remaining notes are on the crystal's structure and ground state.", "In our tests on oxides of divalent Mn or Ni, the gap in r²SCAN with a U was mostly too narrow, by up to 1.8 eV.", "r²SCAN+U can choose the wrong magnetic order, or give one to a crystal that really has none."], "caution": "Some of these results are doubtful; see the notes after them.", "values": {"electron_mass_mₑ": 3.2, "electron_masses_by_direction_mₑ": {"in the ab plane": 2.6, "along c": 5.8}, "electron_density_of_states_mass_mₑ": 8.4, "effective_density_of_conduction_states_at_300_K_per_cm3": 6.1e+20, "distance_to_the_next_conduction_band_of_its_spin_eV": 0.13, "hole_mass_mₑ": 2.8, "hole_masses_by_direction_mₑ": {"in the ab plane": 1.9, "along c": "over 50"}, "hole_density_of_states_mass_mₑ": 5.3, "effective_density_of_valence_states_at_300_K_per_cm3": 3.1e+20, "distance_to_the_next_valence_band_of_its_spin_eV": 0.0}, "structure": {"cell": {"a": 2.976, "c": 14.412}, "sites": [["Mg", "3a", 0, 0, 0], ["Ni", "3b", 0, 0, 0.5], ["O", "6c", 0, 0, 0.251]], "relaxed_in": "r²SCAN+U (U = 2.4 eV on Ni)", "starting_structure": "a calculated one from the Open Quantum Materials Database"}, "ground_state": {"method": "r²SCAN+U", "program": "dft", "energy_above_hull_meV_per_atom": 10, "magnetic_order": "antiferromagnetic"}, "notes_on_the_results": {"notes": ["Holes: 1.89 mₑ in the ab plane and 55 along c, with a harmonic mean of 2.79. Their density-of-states mass, with all bands and valleys, is 5.34 mₑ. Two bands of one spin meet at the edge.", "The magnetic cell is twice as large as the crystal's primitive cell. That folds the bands, so the next band can be the same one, brought from another wavevector."], "on_the_method": {"known_error": "We have no test on magnets or on bands as narrow as its electrons', whose masses depend strongly on the functional and the U, and whose real carriers often hop as small polarons."}}, "run_times": {"this_property": ["r²SCAN+U single point with band energies, 2 runs (8 atoms, 675 k-points, spin-polarised): 8 s (bands at 1 k-point) and 17 s (bands at 88 k-points) on 4 vCPUs (AMD EPYC).", "r²SCAN+U single point with band energies, 4 runs (8 atoms, 675 k-points, spin-polarised): from 8 s (bands at 102 k-points) to 10 s (bands at 320 k-points) on 16 vCPUs (AMD EPYC), summing to 38 s.", "BoltzTraP2, band interpolation and Boltzmann transport (8 atoms, 10 bands, 422 irreducible k-points): 14 s on 4 vCPUs (Intel Xeon).", "Together these used 13 vCPU-minutes."]}}